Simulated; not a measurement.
{"formula": "LaMg6Ge2", "space_group": "P4/mmm", "property": "relaxed structure and formation energy", "method": {"name": "r²SCAN", "program": "dft", "known_error": "On alloys and other crystals with few anions or none in our tests, it missed measured formation enthalpies by 0.05 eV per atom and volumes by 1.5% on average. Its competing phases and elements may have used any of our builds. Put on one zero, their energies agreed within 0.13 meV per atom in nine of ten, but about one magnetic run in fifty ended in another state."}, "notes": ["A learned potential took the relaxation's first steps, and DFT finished it. No distortion of lower symmetry was looked for, except any that an order of spins or orbitals brings, so the crystal may be unstable against one.", "The hull is built from a list of measured and predicted phases of these elements, in the same method. Most of those were relaxed by a learned potential and then loosely by DFT, which in a few left the potential's cell as it was.", "The states at the Fermi level are averaged over about 0.1 eV.", "A label such as Mg1 counts that element's sites, in the structure's order.", "The formation energy is relative to double hcp La, hcp Mg and diamond Ge.", "Our list of phases has no other structure of this formula, so none was compared."], "structure": {"cell": {"a": 4.376, "c": 10.541}, "sites": [["La", "1a", 0, 0, 0], ["Mg", "1b", 0, 0, 0.5], ["Mg", "1d", 0.5, 0.5, 0.5], ["Mg", "4i", 0, 0.5, 0.2781], ["Ge", "2h", 0.5, 0.5, 0.12]], "relaxed_in": "r²SCAN", "before_relaxation": {"source": "a calculated one from the Alexandria database", "space_group": "P4/mmm", "cell": {"a": 4.39, "c": 10.555}, "sites": [["La", "1a", 0, 0, 0], ["Mg", "1b", 0, 0, 0.5], ["Mg", "1d", 0.5, 0.5, 0.5], ["Mg", "4i", 0, 0.5, 0.28], ["Ge", "2h", 0.5, 0.5, 0.1205]]}}, "values": {"formation_energy_eV_per_atom": -0.34, "energy_above_hull_meV_per_atom": 32, "cohesive_energy_eV_per_atom": 2.78, "band_gap_eV": 0.0, "states_at_fermi_level_per_eV_per_atom": 0.28, "unenhanced_sommerfeld_coefficient_mJ_per_K2_per_mol_of_atoms": 0.67, "density_g_per_cm3": 3.54, "volume_Å3_per_atom": 22.43, "magnetic_order": "none", "dimensions_of_bonding": 3, "is_polar": false, "nearest_neighbours_Å": {"Ge–Ge": 2.53, "Mg–Ge": 2.75, "Mg–Mg": 3.09, "La–Ge": 3.34}, "neighbours": {"La": "8 Ge at 3.34 Å and 8 Mg at 3.66 Å", "Mg1": "12 Mg (4 at 3.09 and 8 at 3.20 Å) [cuboctahedron]", "Mg2": "12 Mg (4 at 3.09 and 8 at 3.20 Å) [cuboctahedron]", "Mg3": "2 Ge at 2.75 Å (105° apart), 8 Mg (4 at 3.09 and 4 at 3.20 Å) and 2 La at 3.66 Å", "Ge": "1 Ge at 2.53 Å, 4 Mg at 2.75 Å and 4 La at 3.34 Å"}, "lowest_mixture_of_other_formulas": [{"formula": "La4Mg7Ge6", "space_group": "C2/m", "share_of_atoms": 0.472, "formation_energy_eV_per_atom": -0.665}, {"formula": "Mg", "share_of_atoms": 0.361}, {"formula": "Mg2Ge", "space_group": "Fm-3m", "share_of_atoms": 0.167, "formation_energy_eV_per_atom": -0.351, "structure_is_from": "the Materials Project"}], "energy_above_that_mixture_meV_per_atom": 32}, "notes_on_the_results": {"notes": ["The relaxed crystal is itself among the listed phases, one from Alexandria.", "No moments survive from a start with parallel spins."]}, "run_times": {"relaxation_and_ground_state": ["The learned potential PET-MAD, first guess at the structure, which DFT may not use (9 atoms): 12 s on 4 vCPUs (Intel Xeon).", "r²SCAN single point, 4 runs (9 atoms): from 4 s (192 k-points, light settings) to 13 s (64 k-points, spin-polarised) on 4 vCPUs, summing to 34 s.", "r²SCAN relaxation (9 atoms, 196 k-points, 4 steps): 10 s on 4 vCPUs (Intel Xeon 6975P-C).", "r²SCAN single point with band energies (9 atoms, 256 k-points, bands at 115 k-points): 39 s on 4 vCPUs (AMD EPYC 7R43).", "Together these used 6.3 vCPU-minutes."]}}